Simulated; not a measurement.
{"material": "amorphous Sn₁₅Se₈₅", "nominal_atomic_percent": {"Se": 85.0, "Sn": 15.0}, "how_its_cells_were_made": "A learned potential (a NEP) cooled 6 melts of about 100 atoms (starting temperature 1200 K) at 0.7 K/ps, under 0.3 GPa, and another, PET-MAD, annealed them. VASP, in r²SCAN+rVV10 without spin, then relaxed each glass's atoms and volume at 0 K. The melts were cooled under a load, which was chosen to bring six trial glasses near their measured densities. So fast a quench leaves more disorder than a real glass has, and the composition may really crystallise or unmix.", "cell": "Number 2 of 6. One cell's values scatter about the glass's.", "atoms_in_the_cell": {"Se": 85, "Sn": 15}, "structure": {"method": "A learned potential's quench, last relaxed in r²SCAN+rVV10 by our DFT code.", "cubic_cell_side_angstrom": 14.477, "positions_angstrom": {"Se": [[9.01, 4.27, 4.13], [3.67, 2.7, 0.01], [7.61, 2.75, 9.62], [6.83, 13.01, 1.06], [4.53, 12.06, 3.84], [6.3, 2.93, 5.85], [8.26, 4.78, 8.65], [3.12, 12.39, 13.74], [8.36, 4.17, 0.35], [4.79, 0.15, 8.43], [2.17, 12.98, 9.84], [8.48, 7.5, 2.77], [13.9, 11.82, 7.28], [7.3, 13.49, 5.53], [9.81, 14.4, 10.55], [2.1, 2.79, 12.83], [2.57, 6.75, 13.5], [9.21, 10.78, 10.16], [14.09, 7.67, 4.83], [12.19, 4.08, 0.58], [2.17, 2.23, 4.6], [10.93, 12.21, 10.59], [11.31, 5.54, 10.74], [10.98, 3.18, 3.49], [13.05, 0.73, 12.68], [1.79, 10.07, 5.56], [6.67, 9.45, 14.06], [3.32, 0.66, 1.31], [13.58, 0.15, 9.49], [12.94, 11.39, 1.83], [8.9, 2.87, 12.97], [0.83, 11.11, 2.03], [4.02, 1.41, 3.39], [11.45, 9.38, 6.79], [4.61, 3.92, 7.08], [9.45, 8.41, 12.97], [0.6, 5.02, 2.62], [14.23, 11.72, 12.46], [5.5, 5.6, 12.38], [7.08, 7.82, 9.98], [10.5, 6.67, 14.26], [8.09, 0.29, 3.77], [14.41, 7.95, 10.45], [5.51, 6.55, 1.4], [13.27, 5.59, 3.97], [9.19, 12.04, 6.33], [13.33, 3.24, 6.57], [11.97, 5.11, 6.98], [6.01, 4.7, 2.74], [13.24, 0.57, 3.96], [10.04, 1.46, 7.04], [6.27, 10.61, 7.41], [10.68, 7.58, 1.92], [12.39, 9.25, 4.63], [9.56, 7.99, 6.86], [12.22, 8.78, 10.44], [0.74, 12.12, 5.28], [5.15, 0.82, 11.85], [7.79, 13.84, 9.6], [11.26, 3.19, 10.45], [10.43, 0.07, 1.06], [3.04, 9.01, 13.04], [3.13, 6.59, 1.29], [3.78, 10.23, 2.52], [5.47, 10.89, 10.64], [14.13, 4.44, 13.8], [12.58, 13.7, 7.49], [13.69, 8.27, 14.27], [10.24, 10.42, 13.94], [3.3, 1.86, 10.87], [6.4, 6.94, 5.67], [2.75, 6.94, 6.56], [7.43, 13.44, 13.3], [6.65, 2.86, 1.43], [3.59, 7.77, 8.55], [7.65, 6.25, 11.59], [2.6, 10.97, 8.75], [4.27, 7.79, 4.97], [14.47, 0.63, 0.09], [7.85, 9.75, 3.13], [3.86, 14.02, 6.38], [10.95, 12.67, 4.95], [4.64, 4.65, 10.47], [2.25, 4.53, 4.24], [0.77, 4.12, 9.99]], "Sn": [[0.99, 10.17, 14.09], [12.85, 13.94, 1.71], [7.52, 11.06, 12.22], [7.7, 9.39, 5.68], [13.76, 5.66, 11.49], [9.68, 3.98, 6.58], [5.06, 11.21, 0.51], [4.19, 12.91, 11.43], [12.47, 9.93, 12.76], [5.68, 6.09, 8.37], [3.97, 11.4, 6.42], [11.16, 1.96, 13.92], [13.38, 2.67, 9.07], [10.62, 0.79, 4.52], [7.18, 1.06, 7.59]]}}, "density": {"method": "The volume that VASP's r²SCAN+rVV10 gave after the learned potential's quench.", "known_error": "It was about 4% under the measured density in 32 chalcogenide glasses and films.", "g_per_cm3": 4.65}, "thermal_conductivity": {"method": "Calculated by the harmonic theory of Allen and Feldman, in r²SCAN+rVV10 without spin, by our plane-wave PAW DFT code. That relaxed the cell's atoms again at its volume, to 0.003 eV/Å, and found its force constants by perturbation theory, at 300 eV and Γ. They were interpolated to 4×4×4 wavevectors. The long-ranged forces of the Born charges are left out in this cell, where the filled and empty levels at that k-point, which may be a defect's, lie within 0.5 eV, and the levels there are smeared by 0.05 eV. A mode's diffusivity sums its couplings to the others by the heat flux, and we gave that sum's delta function a Gaussian's standard deviation of 0.33 meV, which is four spacings of the lower half of the modes. The modes have Bose–Einstein statistics, and the structure is frozen at every temperature. Anharmonicity, the long free paths of sound waves, any electrons' heat and a film's interfaces are left out.", "known_error": "It usually reads low, and it failed its check on changes. For about 35 chalcogenide glasses and films at room temperature, it gave a median of about 0.75 of the measured value, and 0.6 to 1.15 for eight in ten. Most bulk selenides read about 0.7, as did Ge₂Sb₂Te₅, the best-measured film, while one laboratory's films and two Te-rich glasses mostly read high. It followed the changes among bulk Ge–Ga–Se glasses, but among like tellurides it did worse than assuming none. Other temperatures are unchecked, and many such glasses soften or crystallise below 600 K.", "at_300_k_w_per_m_k": 0.125, "along_x_y_and_z_at_300_k_w_per_m_k": [0.125, 0.131, 0.118], "by_temperature_w_per_m_k": {"100 K": 0.116, "150 K": 0.121, "200 K": 0.123, "250 K": 0.124, "300 K": 0.125, "400 K": 0.125, "500 K": 0.126, "600 K": 0.126}}, "run_times": ["r²SCAN+rVV10 relaxation, perturbation theory and Allen–Feldman sums in our DFT code (100 atoms): 1,110 s on 16 vCPUs (AMD EPYC)."]}